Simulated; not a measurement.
{"title": "A matched pair for the selective deposition of Mo: MoO₂Cl₂, with no inhibitor, on Mo(110) and on crystalline HfO₂", "precursor": "MoO₂Cl₂ [dichlorodioxomolybdenum]", "co-reactant": "H₂ [hydrogen]", "series": ["Selective deposition: each precursor, with no inhibitor, on two surfaces. The first is bare Mo(110), and the second is hydroxylated monoclinic HfO₂(-111), with 2.3 terminal OH and 2.3 bridging OH per nm²", "Selective deposition: MoO₂Cl₂ [dichlorodioxomolybdenum], with no inhibitor, on two surfaces. The first is bare Mo(110), and the second is each member in turn"], "method": "Plane-wave PAW DFT, on periodic slabs. Learned potentials quenched any glass and proposed the poses and paths, and r²SCAN+rVV10 refined the lowest, so it gives the structures, bond lengths and charges. The other functionals' energies are single points on those structures, with hybrids only where the slab has a gap. A lower pose or path may exist, and only a few sorts of first reaction were searched.", "known_errors": "Such calculations failed our test of whether they predict a measured selectivity. A kinetic rule, which we fixed beforehand, turned their energies into a call of growth on one surface, on the other, or with no selectivity. It was right for 22 of 50 published cases (44%), where always saying “no selectivity” is right for 25. Of the 25 selective cases it got 6 and had 3 backwards, and it called 9 of the other 25 selective. Where all the functionals agreed it was right for 19 of 38. On 24 further cases it got 11, as does that same guess. This tests the slabs, the energies and that rule together, and says nothing of any one energy's accuracy. The simpler comparisons of rates that are given here weren't tested themselves, and neither they nor the methods' agreement should be read as a forecast of whether or where a film grows. Each surface is one small, ideal patch, which is taken to stay as it is. A rate is that of the most reactive site that was found, however scarce, so a face with few such sites can seem as reactive as one with many. Steps, grain boundaries, dirt, later reactions, the precursor's decomposition in the gas and the growth of nuclei are left out, so a ratio of first steps' rates isn't a film's selectivity. This method's transition states missed our check against measurements: r²SCAN+rVV10 put 18 of 19, mostly of small molecules on silicon and metals, lower against the gas than experiments do, and was off by 0.38 eV on average (76% of their mean size, or 3.7 decades in a rate at 250 °C), and rev-vdW-DF2 by 0.30 eV (59%). A second check judged r²SCAN+rVV10's mean errors by pass marks that we fixed beforehand. Its measurements are mostly of small molecules, and its desorptions mostly of weakly bound ones, near 200 K. The 55 free-energy barriers to desorption from metals were 22% off, mostly too high, which passes, but is no better than guessing one value for all (rev-vdW-DF2 was 30% off, mostly too low, and misses). Without Au and Ag r²SCAN+rVV10's error is 32%, which would miss. The 31 on bare oxides and graphite were 18% off, which passes (rev-vdW-DF2 was 29% off, and misses). The 20 prefactors of desorption were 1.5 decades off, mostly too high, which only just passes, but is no better than guessing one value for all. The 16 free-energy barriers to a first reaction on metals were 26% off, mostly too low, which misses (rev-vdW-DF2 was 26% off, mostly too low, and misses). The 14 free-energy barriers to a layer's decomposition on metals were 51% off, mostly too high, which misses, and is no better than guessing one value for all (rev-vdW-DF2 was 50% off, and misses). The worst was four times too high, in a perfect layer that left its fragments no free site, and 3 more layers gave no value. The 10 chances that a precursor reacts at a collision were 4.2 decades off, too high in 8, which misses, and is no better than guessing one value for all (rev-vdW-DF2 was 4.0 decades off, too high in 8, and misses). About half of those references are our estimates from the dose that saturates a face, whereas the calculation is for its best site. The 12 chances that H₂ or CH₄ reacts at a collision with a metal were 1.6 decades off, too high in 12, which passes (rev-vdW-DF2 was 1.0 decades off, too high in 10, and passes). The 43 full layers' densities were 27% off, which misses. On metals the outcome was right for 42 of 43 molecules that react on heating, and 18 of 27 that leave whole, which misses. Another 5 of its slowest cases hadn't ended. No rate was checked for a precursor of Mo, Ru or Hf, on a native oxide, or for any precursor on a layer.", "definitions": "Energies are electronic ones, in eV, with no zero-point term. A binding energy, a top and a reaction energy count from the surface and the molecule apart, and are negative where they lie lower. A reaction's top is its highest saddle, or what stands in for one, and its products may lie higher still. Its barrier is that top above the whole molecule's bound state, as it's given. No barrier was searched between that state and the gas or a path's start, so the desorption barrier is taken as the binding's size. A reaction's values are those of the site where its path was followed, and its product may lie lower at another. A table of the fastest reaction's rates takes each method's own fastest at each temperature. A star marks what is bound to the surface, and ·H a molecule or ligand that has taken up a hydrogen.", "rates": {"about": "Rates are by transition-state theory, from each named method's energies on r²SCAN+rVV10's structures, with a value for each temperature. The spread is the range of the methods' logarithms. rev-vdW-DF2 and optB88-vdW are close kin, so their agreement shows little. Gases are ideal, with their translation, rigid rotation, symmetry number and spin. Calculated vibrations are r²SCAN+rVV10's harmonic ones, of the whole molecule and of the surface's light atoms that it engages. A small imaginary one counts as real, and any under 50 cm⁻¹ is raised to that. Estimated vibrations come from a rule of ours, which turns a gas's rigid motions into soft vibrations and is fitted to calculated ones, so their prefactors are only typical ones. On 919 calculated states, most of them outside that fit, it misses the free energy's thermal part by 12% on average (about 13-fold in a rate at 280 °C), and by far more with bulky ligands, so it's shifted to match a like calculated state where there is one. Every site is taken to cover 0.2 nm², to match the calculated one, to ignore its neighbours and to trap each molecule that strikes it while it's empty. Desorption follows from that by detailed balance. “At once” marks a constant over kT/h, about 10¹³ s⁻¹, where this theory fails and no spread is given. A reaction's rate is how fast an unreacted site is converted for good, if that were its only reaction. A product can fall back until its by-product leaves, or until a further step uses it up, which is assumed to take a second. Only the time that a site spends unreacted is counted, so a rate can exceed that step's. A reaction with no barrier, whose product lies below the bound molecule, is taken straight from the gas, with no wait as that molecule, so its rate is an upper limit. An H atom that splits off an arriving molecule on a metal is assumed not to return. The rate includes the wait for a molecule, so it can't exceed the collisions, and methods that all reach that limit may still differ on the barrier. Tunnelling, other conformers and a weakly bound molecule's free gliding are left out, so the spread isn't the whole error. These are single steps on an ideal face, and not rates of growth.", "celsius": [250, 400, 550], "pressures_Pa": {"precursor": 10, "co-reactant": 100}}, "surfaces": {"Mo(110)": {"is": "bare Mo(110)", "work_function_eV": {"r²SCAN+rVV10": 4.74}}, "crystalline HfO₂": {"is": "hydroxylated monoclinic HfO₂(-111), with 2.3 terminal OH and 2.3 bridging OH per nm²", "note": "A terminal OH can lean over to bridge two Hf at almost no change of energy, so an adsorbate can move it. On the like face of ZrO₂ every OH is bridging.", "slab's_band_edges_from_the_vacuum_eV": {"r²SCAN+rVV10": {"highest_filled": -7.01, "lowest_empty": -2.15}, "HSE06-D3(BJ)": {"highest_filled": -7.74, "lowest_empty": -1.76}}}}, "precursor_on_the_clean_surfaces": {"Mo(110)": {"cell": "1.12 nm², 64 atoms before the gas, 3×3 k-points and 540 eV", "doubts": ["Some of these results are doubtful; see the notes after them."], "whole_molecule": {"held_by": "4 bonds between its Mo and the face's Mo, 4 bonds between its O and the face's Mo and 5 bonds between its Cl and the face's Mo", "shortest_distances_Å": {"its Mo to the face's Mo": 2.39, "its O to the face's Mo": 1.91, "its Cl to the face's Mo": 2.51}, "its_most_stretched_bond": "Mo–Cl, by 27%", "bader_charge_of_the_bound_molecule_e": -2.42, "binding_energy_eV": {"r²SCAN+rVV10": -5.06, "rev-vdW-DF2": -4.54, "optB88-vdW": -4.52, "spread": "0.54 eV (11%)"}, "vibrations": "calculated", "desorption": {"log10_prefactor_per_second_at_400_C": 17.6, "log10_rate_constant_per_second": {"r²SCAN+rVV10": [-30.1, -19.5, -12.7], "rev-vdW-DF2": [-25.1, -15.5, -9.5], "optB88-vdW": [-24.9, -15.4, -9.4], "spread": [5.2, 4.1, 3.3]}}}, "fastest_reaction_by_r²SCAN+rVV10_at_400_C": {"equation": "MoO₂Cl₂ → MoO₂Cl* + Cl*", "doubts": ["Some of these results are doubtful; see the notes after them."], "sort": "scission of its Mo–Cl bond", "bader_charge_of_the_gas's_atoms_at_its_end_e": -2.71, "reaction_energy_eV": {"r²SCAN+rVV10": -5.98, "rev-vdW-DF2": -5.35, "optB88-vdW": -5.3, "spread": "0.68 eV (11%)"}, "vibrations": "calculated", "notes_on_the_results": {"doubts": ["No barrier was found on the path to its product, so its rate is an upper limit.", "Its reaction energy is that of a lower form of the product, to which no way was calculated."]}}, "log10_rate_of_the_fastest_reaction_per_site_per_second": {"r²SCAN+rVV10": [4.2, 4.2, 4.1], "rev-vdW-DF2": [4.2, 4.2, 4.1], "optB88-vdW": [4.2, 4.2, 4.1], "spread": [0.0, 0.0, 0.0]}, "other_reactions": [{"equation": "MoO₂Cl₂ → MoOCl* + O* + Cl*, in which further bonds part too", "doubts": ["Some of these results are doubtful; see the notes after them."], "r²SCAN+rVV10": {"top_eV": -5.16, "reaction_energy_eV": -6.15}, "notes_on_the_results": {"doubts": ["Another proposed path, which might be lower, came to nothing in DFT.", "One of its bonds parts where no saddle was located, so its saddle is that of another stage.", "Bonds other than its own changed too, and the energies include that."]}}], "notes_on_the_results": {"doubts": ["The bound molecule has a bond far longer than in the gas (Mo–Cl, by 27%), so it's only loosely called whole.", "The single point of the bound molecule has a force of 0.18 eV/Å, where the run that made its structure had 0.02. That run had no spin, and the single point has moments."]}}, "crystalline HfO₂": {"cell": "1.31 nm², 126 atoms before the gas, 1×1 k-points and 540 eV", "whole_molecule": {"held_by": "1 bond between its O and the face's Hf, 2 bonds between its Mo and the face's O and 1 bond between its Cl and the face's Hf", "shortest_distances_Å": {"its O to the face's Hf": 2.17, "its Mo to the face's O": 2.06, "its Cl to the face's Hf": 2.63}, "its_most_stretched_bond": "Mo–Cl, by 12%", "bader_charge_of_the_bound_molecule_e": -0.19, "binding_energy_eV": {"r²SCAN+rVV10": -2.4, "rev-vdW-DF2": -1.89, "optB88-vdW": -2.06, "HSE06-D3(BJ)": -2.44, "ωB97M-V": -2.41, "spread": "0.55 eV (23%)"}, "vibrations": "calculated", "desorption": {"log10_prefactor_per_second_at_400_C": 18.2, "log10_rate_constant_per_second": {"r²SCAN+rVV10": [-3.6, 1.3, 4.3], "rev-vdW-DF2": [1.3, 5.1, 7.5], "optB88-vdW": [-0.3, 3.8, 6.4], "HSE06-D3(BJ)": [-4.0, 1.0, 4.1], "ωB97M-V": [-3.7, 1.2, 4.3], "spread": [5.3, 4.1, 3.4]}}}, "fastest_reaction_by_r²SCAN+rVV10_at_400_C": {"equation": "O–H* + MoO₂Cl₂ → O–MoO₂Cl* + HCl", "sort": "exchange of its Cl with the face's O–H", "lengths_at_its_top_Å": {"O–H, parting": 1.05, "H–Cl, forming": 1.83, "Mo–O, forming": 1.93}, "barrier_eV": {"r²SCAN+rVV10": 0.4, "rev-vdW-DF2": 0.35, "optB88-vdW": 0.38, "HSE06-D3(BJ)": 0.45, "ωB97M-V": 0.68, "spread": "0.33 eV (83%)"}, "top_eV": {"r²SCAN+rVV10": -2.0, "rev-vdW-DF2": -1.54, "optB88-vdW": -1.68, "HSE06-D3(BJ)": -1.99, "ωB97M-V": -1.73, "spread": "0.46 eV (23%)"}, "reaction_energy_with_the_by_product_in_the_gas_eV": {"r²SCAN+rVV10": -1.82, "rev-vdW-DF2": -1.46, "optB88-vdW": -1.57, "HSE06-D3(BJ)": -1.81, "ωB97M-V": -1.74, "spread": "0.36 eV (20%)"}, "desorption_barrier_of_the_by_product_eV": {"r²SCAN+rVV10": 0.51, "rev-vdW-DF2": 0.44, "optB88-vdW": 0.49, "HSE06-D3(BJ)": 0.54, "ωB97M-V": 0.41, "spread": "0.13 eV (25%)"}, "vibrations": "calculated and estimated", "log10_prefactor_per_second_at_400_C": 14.3, "notes_on_the_results": {"doubts": ["A path with a saddle 0.30 eV lower was passed over, for its poorer product or its other stages."]}}, "log10_rate_of_the_fastest_reaction_per_site_per_second": {"r²SCAN+rVV10": [4.2, 4.2, 4.1], "rev-vdW-DF2": [4.2, 4.2, 4.1], "optB88-vdW": [4.2, 4.2, 4.1], "HSE06-D3(BJ)": [4.2, 4.2, 4.1], "ωB97M-V": [4.2, 4.2, 4.1], "spread": [0.0, 0.0, 0.0]}, "other_reactions": [{"equation": "MoO₂Cl₂ → MoO₂Cl* + Cl*", "r²SCAN+rVV10": {"reaction_energy_eV": -2.34}, "notes_on_the_results": {"doubts": ["No barrier was found.", "At 400 °C its product mostly falls back."]}}]}}, "co_reactant_on_the_clean_surface": {"Mo(110)": {"cell": "1.12 nm², 64 atoms before the gas, 3×3 k-points and 510 eV", "whole_molecule": {"held_by": "2 bonds between its H and the face's Mo", "shortest_distances_Å": {"its H to the face's Mo": 1.88}, "its_most_stretched_bond": "H–H, by 17%", "bader_charge_of_the_bound_molecule_e": -0.17, "binding_energy_eV": {"r²SCAN+rVV10": -0.5, "rev-vdW-DF2": -0.4, "optB88-vdW": -0.35, "spread": "0.15 eV (30%)"}, "vibrations": "calculated", "desorption": {"log10_prefactor_per_second_at_400_C": 14.4, "log10_rate_constant_per_second": {"r²SCAN+rVV10": [10.2, 11.2, 11.7], "rev-vdW-DF2": [11.1, 11.9, 12.3], "optB88-vdW": [11.6, 12.3, 12.6], "spread": [1.4, 1.1, 0.9]}}}, "fastest_reaction_by_r²SCAN+rVV10_at_400_C": {"equation": "H₂ → H* + H*", "doubts": ["Some of these results are doubtful; see the notes after them."], "sort": "scission of its H–H bond", "lengths_at_its_top_Å": {"H–H, parting": 1.06}, "bader_charge_of_the_gas's_atoms_at_its_end_e": -0.98, "barrier_eV": {"r²SCAN+rVV10": 0.05, "rev-vdW-DF2": 0.07, "optB88-vdW": 0.08, "spread": "0.03 eV"}, "top_eV": {"r²SCAN+rVV10": -0.45, "rev-vdW-DF2": -0.34, "optB88-vdW": -0.27, "spread": "0.18 eV (40%)"}, "reaction_energy_eV": {"r²SCAN+rVV10": -1.62, "rev-vdW-DF2": -1.41, "optB88-vdW": -1.33, "spread": "0.29 eV (18%)"}, "vibrations": "calculated", "log10_prefactor_per_second_at_400_C": 13.0, "notes_on_the_results": {"doubts": ["By r²SCAN+rVV10 at 400 °C its H could return within a second, so its rate holds only if that H is carried off."]}}, "log10_rate_of_the_fastest_reaction_per_site_per_second": {"r²SCAN+rVV10": [6.2, 6.2, 6.1], "rev-vdW-DF2": [6.2, 6.1, 6.0], "optB88-vdW": [6.2, 6.0, 5.9], "spread": [0.0, 0.2, 0.2]}}}, "comparison": {"about": "These are calculated steps on ideal slabs, and no forecast of whether or where a film grows, even where the methods agree. A rule that we built on such steps called 22 of 50 published cases of selective deposition rightly (44%), where always saying “no selectivity” gets 25. What follows comes from the same states as the rates above. The precursor's uptake is how often an empty site gains it for at least a second. Where the bound molecule stays that long, every collision is assumed to count, less any that a calculated saddle before that state turns back. Otherwise it's the collisions times the chance of its likeliest reaction that leaves its central atom there. It has a range where a product can fall back or carry that atom off, or where the whole molecule, if it ignored its neighbours, would fill most sites but leaves within a second, as the further step that uses that state up takes a second or no time. Where r²SCAN+rVV10 has a by-product leave within that second, its calculated exit is the further step, and gives no range.", "log10_of_the_precursor's_uptake_on_Mo(110)_over_that_on_crystalline HfO₂": {"r²SCAN+rVV10": [0.0, 0.0, 0.0], "rev-vdW-DF2": [0.0, 0.0, 0.0], "optB88-vdW": [0.0, 0.0, 0.0], "spread": [0.0, 0.0, 0.0]}, "at_400_C": "By r²SCAN+rVV10, on Mo(110) the precursor binds by 5.1 eV and stays, and is assumed to be taken up at every collision, which is an upper limit, as any barrier on its way in is left out. On Mo(110) its bound state already has a bond far longer than in the gas, and so is partly reacted. On crystalline HfO₂ the precursor is taken up by reacting (O–H* + MoO₂Cl₂ → O–MoO₂Cl* + HCl), at about 10^4 s⁻¹. Its calculated uptake is within tenfold on the two by all 3 methods. It's over 1 s⁻¹ on both by all 3 methods."}, "run_times": {"about": "Measured hours of all the calculations that this pair draws on, most of which other records share. A card is a GPU.", "programs": ["dft", "dft", "PET-MAD-S 1.6.0", "simple-dftd3 1.7"], "r²SCAN+rVV10": {"core_hours": 221.1}, "rev-vdW-DF2": {"core_hours": 19.16}, "optB88-vdW": {"core_hours": 19.1}, "HSE06-D3(BJ)": {"core_hours": 22.05}, "ωB97M-V": {"core_hours": 103.93}, "searches, and other runs": {"core_hours": 123.55, "card_hours": 0.11}}}